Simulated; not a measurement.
{"formula": "EuSn3I8", "space_group": "R-3m", "property": "effective masses", "method": {"name": "r²SCAN+rVV10 without spin–orbit coupling or phonons, as the bare bands' conductivity masses, averaged over each edge's carriers at 300 K", "program": "The DFT code and BoltzTraP2 26.3.1", "known_error": "We have no test on magnets or on bands as narrow as its holes', whose masses depend strongly on the functional, and whose real carriers often hop as small polarons."}, "notes": ["A carrier's mass is the harmonic mean over directions.", "The distance to the next band is the least at one k-point, among the states within 0.1 eV of the edge.", "A density-of-states mass is that of one band with both spins which would hold as many carriers.", "Spin–orbit coupling splits a degenerate valence top, and can make the holes' density-of-states mass lighter.", "The moments are held in their order, which a real crystal may have lost at 300 K. Another order, even of nearly the same energy, can halve or double a heavy mass.", "Values are capped at 50 mₑ. A heavier mass is only rough, and the interpolation's noise can make it far too light.", "r²SCAN+rVV10 puts europium's filled 4f states too high, so the holes here may be theirs where a real crystal's aren't.", "Coordinates of k are in the reciprocal axes of the conventional cell.", "The remaining notes are on the crystal's structure and ground state.", "r²SCAN can make the volume of a compound of divalent Eu 5% too small.", "r²SCAN puts europium's filled 4f states too high, so the real gap may be much wider than r²SCAN's.", "The ground state's two gaps alone don't show whether spin–orbit coupling has inverted the bands.", "With spin–orbit coupling a gap in r²SCAN+rVV10 is usually too narrow, unless the bands are inverted, so it needn't be nearer the real one than the gap without.", "r²SCAN+rVV10 can choose the wrong magnetic order, or give one to a crystal that really has none."], "caution": "Some of these results are doubtful; see the notes after them.", "values": {"electron_mass_mₑ": 0.41, "electron_masses_by_direction_mₑ": {"in the ab plane": 0.28, "along c": 12}, "electron_density_of_states_mass_mₑ": 0.49, "effective_density_of_conduction_states_at_300_K_per_cm3": 8.6e+18, "conduction_bottom_at": "zone-boundary point k = (0, 0, 1.5)", "distance_to_the_next_conduction_band_of_its_spin_eV": 0.04, "distance_to_the_conduction_bottom_of_the_other_spin_eV": 0.0, "hole_mass_mₑ": 15, "hole_masses_by_direction_mₑ": {"in the ab plane": 9.8, "along c": "over 50"}, "hole_density_of_states_mass_mₑ": 5.9, "effective_density_of_valence_states_at_300_K_per_cm3": 3.6e+20, "valence_top_at": "zone-boundary point k = (0, 0, 1.5)", "distance_to_the_next_valence_band_of_its_spin_eV": 0.0, "distance_to_the_valence_top_of_the_other_spin_eV": 1.67}, "structure": {"cell": {"a": 4.514, "c": 84.351}, "sites": [["Eu", "3a", 0, 0, 0], ["Sn", "3b", 0, 0, 0.5], ["Sn", "6c", 0, 0, 0.0838], ["I", "6c", 0, 0, 0.1885], ["I", "6c", 0, 0, 0.2713], ["I", "6c", 0, 0, 0.3557], ["I", "6c", 0, 0, 0.4389]], "relaxed_in": "r²SCAN+rVV10", "starting_structure": "a calculated one, made by putting other elements into a structure from the Materials Project or the Crystallography Open Database and relaxing it with the learned potential PET-OMat"}, "ground_state": {"method": "r²SCAN+rVV10", "program": "dft", "energy_above_hull_meV_per_atom": 5, "magnetic_order": "ferromagnetic", "kind_of_order_is_decided_in_this_method": false}, "notes_on_the_results": {"notes": ["Spin–orbit coupling, which is left out, takes much of r²SCAN+rVV10's gap, so the real masses may be far from these, and even several times lighter.", "Holes, whose edge lies at the zone-boundary point k = (0, 0, 1.5): 9.82 mₑ in the ab plane and over 62000 along c, with a harmonic mean of 14.7. Their density-of-states mass, that of one band with both spins which would hold as many carriers as all their valleys do, is 5.93 mₑ. Two bands of one spin meet at the edge, to within 5 meV. The other spin's edge lies about 1.67 eV lower.", "The gap of these bands, 0.41 eV, is well under HSE06's, 2.15, so a light band's mass is probably too light.", "The remaining notes are on the crystal's structure and ground state.", "The magnetic order is undecided, since the lowest states are too close to rank with confidence."]}, "run_times": {"this_property": ["r²SCAN+rVV10 single point with band energies, 6 runs (12 atoms, 128 k-points, spin-polarised): from 26 s (bands at 62 k-points) to 1.8 min (bands at 320 k-points) on 16 vCPUs (Intel Xeon), summing to 5.3 min.", "BoltzTraP2, band interpolation and Boltzmann transport (12 atoms, 13 bands, 111 irreducible k-points): 7 s on 4 vCPUs (Intel Xeon).", "Together these used 86 vCPU-minutes."]}}